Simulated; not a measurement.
{"formula": "CaPtIrO6", "space_group": "P-31c", "property": "effective masses", "method": {"name": "r²SCAN without spin–orbit coupling or phonons, as the bare bands' conductivity masses, averaged over each edge's carriers at 300 K", "program": "The DFT code and BoltzTraP2 26.3.1", "known_error": "We have no test on magnets or on bands as narrow as its electrons' and holes', whose masses depend strongly on the functional, and whose real carriers often hop as small polarons."}, "notes": ["A carrier's mass is the harmonic mean over directions.", "The distance to the next band is the least at one k-point, among the states within 0.1 eV of the edge.", "Spin–orbit coupling on its heavy atoms can change the masses markedly.", "The moments are held in their order, which a real crystal may have lost at 300 K. Another order, even of nearly the same energy, can halve or double a heavy mass.", "Values are capped at 50 mₑ. A heavier mass is only rough, and the interpolation's noise can make it far too light.", "Coordinates of k are in the reciprocal axes of the conventional cell.", "The remaining notes are on the crystal's structure and ground state.", "The magnetic orders were compared without spin–orbit coupling, which is strong on Ir, and can change which is lowest.", "r²SCAN can choose the wrong magnetic order, or give one to a crystal that really has none."], "caution": "Some of these results are doubtful; see the notes after them.", "values": {"electron_mass_mₑ": 7.5, "electron_masses_by_direction_mₑ": {"in the ab plane": 5.0, "along c": "over 50"}, "electron_density_of_states_mass_mₑ": 6.4, "effective_density_of_conduction_states_at_300_K_per_cm3": 4.1e+20, "conduction_bottom_at": "Γ", "distance_to_the_next_conduction_band_of_its_spin_eV": 0.16, "hole_mass_mₑ": 3.3, "hole_masses_by_direction_mₑ": {"in the ab plane": 2.5, "along c": 8.8}, "hole_density_of_states_mass_mₑ": 6.7, "effective_density_of_valence_states_at_300_K_per_cm3": 4.3e+20, "valence_top_at": "L", "distance_to_the_next_valence_band_of_its_spin_eV": 0.07}, "structure": {"cell": {"a": 5.213, "c": 9.876}, "sites": [["Ca", "2b", 0, 0, 0], ["Pt", "2c", "1/3", "2/3", 0.25], ["Ir", "2d", "2/3", "1/3", 0.25], ["O", "12i", 0.0083, 0.3682, 0.6434]], "relaxed_in": "r²SCAN", "starting_structure": "a calculated one from the Alexandria database"}, "ground_state": {"method": "r²SCAN", "program": "dft", "energy_above_hull_meV_per_atom": 11, "magnetic_order": "antiferromagnetic"}, "notes_on_the_results": {"notes": ["Electrons, whose edge lies at Γ: 4.97 mₑ in the ab plane and 3200 along c, with a harmonic mean of 7.46. Their density-of-states mass, with all bands and valleys, is 6.41 mₑ. At the edge's own wavevector, the next band of its spin lies 0.27 eV higher. Among the states within 0.1 eV of the edge, that vertical distance falls to about 0.16 eV.", "HSE06 puts the valence top near k = (0.65, −0.33, 0.04), so the holes' masses may differ from these.", "The gap of these bands, 0.59 eV, is well under HSE06's, 1.43, but HSE06 can overstate the gaps of such compounds, so either may be the nearer.", "The real crystal may be a metal, without these band edges.", "The remaining notes are on the crystal's structure and ground state.", "Without a U, the gap in r²SCAN of a compound with moments on an open d shell can be several times too narrow."]}, "run_times": {"this_property": ["r²SCAN single point with band energies, 4 runs (18 atoms, 196 k-points, spin-polarised): from 24 s (bands at 40 k-points) to 76 s (bands at 320 k-points) on 16 vCPUs (AMD EPYC), summing to 3.2 min.", "BoltzTraP2, band interpolation and Boltzmann transport (18 atoms, 16 bands, 160 irreducible k-points): 7 s on 4 vCPUs (AMD EPYC).", "Together these used 51 vCPU-minutes."]}}